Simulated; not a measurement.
{"property": "capture of carriers at a defect's level", "host": "rock-salt MgO", "formula": "MgO", "space_group": "Fm-3m", "defect": "Na on a site of Mg", "symbol": "Na_Mg", "level": "(0/-1)", "series": ["Capture at the levels of Na_Mg in rock-salt MgO", "Capture at the (0/-1) level of Na_Mg in rock-salt MgO, alone and with a neighbouring defect", "Capture at the (0/-1) level of defects on a site of Mg in rock-salt MgO", "Capture at the (0/-1) level of Na on a cation's site, in several hosts"], "method": "Every value is calculated by DFT, and not measured, in our plane-wave PAW DFT code. Each is under its method's name: the screened hybrid HSE06; DD-r²SCAN, which is r²SCAN with a share of 1/ε∞ = 0.333 of unscreened exact exchange; the middle-range hybrid HISS; or plain r²SCAN, whose gap is too narrow. The cell has 160 sites, on r²SCAN's lattice, with one mean-value k-point and smooth cutoffs centred on 510 eV (HSE06 and HISS) and 540 eV (DD-r²SCAN and r²SCAN). Each charge's start came from a search of many sites, shapes and spins in r²SCAN and HSE06, on an earlier build. HSE06 relaxed those starts. To find two states that a downhill path joins, one charge's structure is then given the other charge and relaxed. Each method relaxed both states at those spins, and followed each along the line through the minima, with closed shells kept unpolarised. Lower electronic states were searched for at both minima's structures, and not at the other points. The points take a looser SCF tolerance than the default, which moved a test's energy by under 0.2 meV. Where the carrier leaves its orbital on the defect, the difference of the two curves is extended as a straight line. Levels have Kumagai and Oba's correction (Phys. Rev. B 89, 195205), and count from that method's own band edges. The ions beyond the cell are added, as a second vibration that a point charge displaces, to the relaxation energies, Huang–Rhys factors, light, barriers and cross-sections. Cross-sections follow Alkauskas, Yan and Van de Walle (Phys. Rev. B 90, 075202), on each method's anharmonic curves. All take HSE06's electron–phonon coupling with the bands within 26 meV of the edge, uncorrected for the cell's charge, and a point charge's Sommerfeld factor at HSE06's harmonic mean mass. That analysis is by our own code. There is no spin–orbit coupling, dispersion term, vibrational entropy or narrowing of the gap by vibrations.", "lab_check": {"result": "This kind missed most of the marks that were set before it was compared with measurements. Only its levels passed. The figures are HSE06's, mostly for Si, Ge and GaN, and no gate oxide or silicon nitride was checked.", "levels": "Passed in HSE06 and DD-r²SCAN, and missed in the other two. 55 of 57 were found, and missed by 0.13 eV on average (10% of the gap), and by up to 0.67. DD-r²SCAN's missed by 0.13, HISS's by 0.18 and r²SCAN's by 0.28. Differences within a host missed by 0.14 eV, which is 90% of their mean size, though those over 0.2 eV had the right sign in 93% of pairs. The only three in oxides (Ga₂O₃ and ZnO) were all about 0.4 eV too shallow (34 to 71% of their depth). HSE06's gaps of GaN and AlN are 8% too narrow, and the other hybrids' 5 to 16% too wide. Oxides' gaps may be further off.", "relaxation_energies": "Missed. 20 were too large by 0.17 eV on average (53% of the measured mean), as an offset and not a factor, and the other hybrids' were larger still. In GaN about 0.07 eV of that comes from how the measured ones are defined. Changes within a host were good to 28%, and those over 0.1 eV had the right sign in 96% of pairs. Ten phonon energies were 37% too low, largely as they leave out the ions beyond the cell.", "light": "Missed. All 16 energies were too low, by 0.45 eV on average (17%; DD-r²SCAN's missed by 12% and HISS's by 11%) and by up to 1.3 in ZnO, though changes over 0.2 eV within a host all had the right sign. Ten widths in GaN were within 11% on average, but their order was unreliable.", "cross_sections": "Missed badly. 30 of 44 got a value. The 16 that release under three times their relaxation energy were off by a median factor of 10, and by up to 10⁵. The other 14 were off by a median factor of about 6,000, and by up to 10¹⁰ or more, nearly all too low, as were all 7 at attractive centres.", "barriers": "Missed. The cross-sections' own had a value for only 11, which missed by 0.02 eV on average, or as much as their size. Of the 16 classical barriers on the curves, 8 were under 0.1 eV, and the rest were 0.12 to 2.3 eV. So a high barrier or a small cross-section here doesn't show that the real capture is slow."}, "known_error": "A random sample, of 69 levels of 25 defects, was repeated in HSE06 in a cell about twice as large, at one k-point. In gaps over 2 eV the levels moved by 0.3% of the gap on average, the relaxation energies by 1.5% of their mean and the barriers by 5% of theirs. In narrower gaps those were 1.3%, 7% and 27%, the last mostly in a few cases. Cross-sections typically moved under twofold, but at worst by over 10⁵ (in Ge). By the later, fuller set of those repeats, about one in nine distances between the minima, and one in seven Huang–Rhys factors, moved by 10% or more. Searching 26 crossings in all coordinates changed their barriers by about 20% of their mean, and lowered 5 by over 0.1 eV. In a small cell, VASP's HSE06 repeated 172 sums of the two relaxation energies to 0.3% of their mean in the wider gaps, and to 0.5% in the narrower. In one more it ended in another electronic state, and was 55% higher. A barrier that rests on an extended curve is rough. Searching 61 defects again, with three times the random moves, found a lower state at 7 of their 183 stable charges (4%).", "definitions": "Q is the mass-weighted distance along the straight line from the higher charge's minimum (x = 0) to the lower's (x = 1). A charge's relaxation energy is its energy at the other's structure above its own minimum. Its phonon energy is from the cell's curvature along Q about that minimum, and its Huang–Rhys factor counts the phonons in its relaxation. A barrier on the curves is the least classical energy at which the two states meet, with the carrier at its band's edge. Tunnelling or a crossing off the line can make a real activation energy far lower, and a repulsive centre's field adds to it. Marcus's is (released − λ)²/4λ, for the mean relaxation energy λ, where the two are within twofold. A capture is inverted if it releases more than the final charge's relaxation energy. Light's energies are vertical ones, between the level and that band's edge. They're given where they lie in the gap and both charges keep the carrier on the defect, and don't show that it glows. A width is at half height, for a Gaussian. It takes one vibration along the line for all those in the cell, and so is narrower than they would give wherever soft and stiff ones both take part. A cross-section is for direct capture by many phonons alone, into one final structure, and is the coefficient over √(3kT/m), with the density-of-states mass. It leaves out capture through excited or hydrogen-like states, other vibrations, Auger capture and light, so a real one can be far larger. The carrier is taken to be in its band, though many oxides trap holes by themselves. A host's atom between the sites, with an empty site beside it, has sometimes just swung aside by about 1 Å, with its bonds whole. A small v is a vacancy.", "band_gap_eV": {"HSE06": 6.54, "DD-r²SCAN": 8.62, "HISS": 7.81, "r²SCAN": 5.69}, "level_above_valence_band_eV": {"HSE06": 0.28, "DD-r²SCAN": 1.33, "HISS": 0.74}, "distance_between_the_minima_u½Å": {"HSE06": 1.18, "DD-r²SCAN": 1.55, "HISS": 1.53}, "longest_move_of_an_atom_Å": {"HSE06": 0.11, "DD-r²SCAN": 0.14, "HISS": 0.14}, "part_of_each_relaxation_energy_from_ions_beyond_the_cell_eV": 0.42, "states": [{"charge": 0, "net_spin_μB": 1, "structure_in_HSE06": "One Na lies on a 6-fold site of Mg, with 6 O at 2.17 to 2.23 Å.", "relaxation_is_a_rough_one_from_an_extended_curve_in": "HSE06, DD-r²SCAN and HISS", "relaxation_energy_eV": {"HSE06": 0.88, "DD-r²SCAN": 1.29, "HISS": 1.2}, "phonon_energy_meV": {"HSE06": 44, "DD-r²SCAN": 57, "HISS": 57}, "Huang_Rhys_factor": {"HSE06": 15.0, "DD-r²SCAN": 20.0, "HISS": 18.0}}, {"charge": -1, "net_spin_μB": 0, "structure_in_HSE06": "One Na lies on a 6-fold site of Mg, with 6 O at 2.22 Å.", "relaxation_energy_eV": {"HSE06": 1.06, "DD-r²SCAN": 1.49, "HISS": 1.49}, "phonon_energy_meV": {"HSE06": 64, "DD-r²SCAN": 64, "HISS": 64}, "Huang_Rhys_factor": {"HSE06": 15.0, "DD-r²SCAN": 22.0, "HISS": 21.0}}], "electron_capture": {"reaction": "Na_Mg(0) + e⁻ → Na_Mg(-1)", "centre": "neutral", "energy_released_eV": {"HSE06": 6.26, "DD-r²SCAN": 7.29, "HISS": 7.07}, "barrier_on_the_curves_eV": {"HSE06": "over 2.5", "DD-r²SCAN": "over 2.5", "HISS": "over 2.5"}, "Marcus's_barrier_eV": {"HSE06": "over 2.5", "DD-r²SCAN": "over 2.5", "HISS": "over 2.5"}, "emitted_light_eV": {"HSE06": 5.19, "DD-r²SCAN": 5.8, "HISS": 5.59}, "its_width_at_0_K_eV": {"HSE06": 0.71, "DD-r²SCAN": 0.76, "HISS": 0.76}, "doubts_on_the_cross_section": "In HSE06 the capture releases over three times its relaxation energy, where one vibration gives far too little, and other routes usually take over.", "direct_multiphonon_cross_section_at_300_K_cm²": {"HSE06": "under 1e-24", "DD-r²SCAN": "under 1e-24", "HISS": "under 1e-24"}, "in_HSE06": {"coupling_eV_per_u½Å": 0.0051, "coupling_taken_at": "Na_Mg(0)", "Sommerfeld_factor_at_300_K": 1.0}}, "hole_capture": {"reaction": "Na_Mg(-1) + h⁺ → Na_Mg(0)", "centre": "attractive", "energy_released_eV": {"HSE06": 0.28, "DD-r²SCAN": 1.33, "HISS": 0.74}, "barrier_rests_on_an_extended_curve_in": "HSE06, DD-r²SCAN and HISS", "barrier_on_the_curves_eV": {"DD-r²SCAN": 0.0, "HISS": 0.06}, "Marcus's_barrier_eV": {"HSE06": 0.12, "DD-r²SCAN": 0.0, "HISS": 0.07}, "absorbed_light_that_frees_the_carrier_eV": {"HSE06": 1.35, "DD-r²SCAN": 2.82, "HISS": 2.22}, "doubts_on_the_cross_section": "A value over 1.9e-14 cm² passes what s-wave scattering allows at 300 K, so it only shows that the capture is very fast.", "direct_multiphonon_cross_section_at_300_K_cm²": {"HSE06": 3.3e-14, "DD-r²SCAN": 1.6e-12, "HISS": 3.1e-13}, "its_range_among_the_hybrids_in_decades": 1.7, "in_HSE06": {"coupling_eV_per_u½Å": 0.13, "coupling_taken_at": "Na_Mg(0)", "Sommerfeld_factor_at_300_K": 15.0, "coefficient_at_300_K_cm³_per_s": 2.6e-07, "cross_section_cm²": {"150 K": 4.5e-14, "450 K": 3.6e-14}, "its_activation_energy_near_300_K_eV": 0.0}}, "agreement_between_methods": {"the_level_lies": {"in the gap's lower half": "HSE06, DD-r²SCAN and HISS"}, "the_lower_barrier_on_the_curves_is": {"the hole's": "HSE06, DD-r²SCAN and HISS"}, "the_electron's_capture_is": {"inverted": "HSE06, DD-r²SCAN and HISS"}, "the_hole's_capture_is": {"not inverted": "HSE06 and HISS", "inverted": "DD-r²SCAN"}, "range_of_λ_among_the_hybrids_as_percent_of_its_mean": 34}, "atoms_in_HSE06": {"orbital_that_takes_the_carrier": "By Löwdin's projections at x = 0.25 and one k-point, which can make like atoms differ, it has 50% on O6 (mostly p), 6% on O7 (mostly p) and 6% on O4 (mostly p), and 8% on the half of the atoms that is furthest from the defect.", "bonds_and_near_distances_that_change_most_Å_from_0_to_-1": ["Mg5–O6 2.151 → 2.000", "O6–Mg4 2.179 → 2.088", "O9–Mg5 2.006 → 2.091", "O6–Mg3 2.171 → 2.088", "Mg4–O8 2.059 → 2.134", "O6–Mg2 2.163 → 2.089"], "columns": "atom | place at x = 0, in Å from the defect's middle | move to x = 1, in Å | moments at x = 0 and 1, in μB | Bader charges likewise", "nearest_atoms": ["Na1 | 0.00 0.00 0.00 | 0.01 0.00 0.06 | 0.01 0.00 | 0.83 0.83", "O1 | 0.01 0.00 -2.17 | 0.00 0.00 0.01 | 0.00 0.00 | -1.72 -1.72", "O2 | -2.20 0.00 0.07 | 0.00 0.00 -0.01 | 0.02 0.00 | -1.70 -1.72", "O3 | 0.01 2.21 0.07 | 0.00 0.01 -0.01 | 0.03 0.00 | -1.70 -1.72", "O4 | 2.21 0.00 0.08 | 0.02 0.00 -0.03 | 0.05 0.00 | -1.68 -1.72", "O5 | 0.01 -2.21 0.07 | 0.00 -0.01 -0.02 | 0.04 0.00 | -1.69 -1.72", "O6 | -0.01 0.00 2.23 | 0.01 0.00 0.05 | 0.60 0.00 | -1.20 -1.72", "Mg1 | -2.16 0.00 2.12 | 0.08 0.00 0.02 | 0.00 0.00 | 1.74 1.74", "Mg2 | 0.01 2.16 2.13 | 0.00 -0.08 0.01 | 0.00 0.00 | 1.74 1.74", "Mg3 | 0.01 -2.17 2.14 | 0.00 0.08 0.00 | 0.00 0.00 | 1.74 1.74", "Mg4 | 2.17 0.00 2.15 | -0.08 0.00 -0.01 | 0.00 0.00 | 1.74 1.74", "Mg5 | 0.02 -0.01 4.38 | -0.01 0.00 -0.10 | 0.01 0.00 | 1.73 1.74", "O7 | -2.06 0.00 4.24 | -0.04 0.00 0.04 | 0.06 0.00 | -1.69 -1.74", "O8 | 4.23 0.00 2.17 | -0.01 0.00 0.00 | 0.00 0.00 | -1.74 -1.74", "O9 | 0.01 0.00 6.38 | 0.00 0.00 -0.02 | 0.00 0.00 | -1.74 -1.74"]}, "curves_in_HSE06": {"columns": "x | Q in u½Å | the cell's energy in eV above its own minimum, of Na_Mg(0) | of Na_Mg(-1). Brackets mark a point that the curve leaves out, as one charge's electrons are changing their state there or before it, and a dash one that wasn't obtained.", "points": ["-2.30 | -2.70 | 2.606 | 6.522", "-1.72 | -2.02 | 1.407 | 4.506", "-1.17 | -1.37 | 0.613 | 2.906", "-0.77 | -0.91 | 0.253 | 1.971", "0.00 | 0.00 | 0.000 | 0.645", "0.25 | 0.29 | 0.017 | 0.366", "0.50 | 0.59 | (0.046) | 0.164", "0.75 | 0.88 | (0.050) | 0.041", "1.00 | 1.18 | (0.050) | 0.000", "1.46 | 1.71 | (0.203) | 0.146", "1.92 | 2.26 | (0.646) | 0.611", "2.38 | 2.80 | (1.418) | 1.414", "2.85 | 3.35 | (2.584) | 2.618"]}, "host_crystal": {"primitive_cell_Å": ["2.1019 -2.1019 0.0000", "-2.1019 0.0000 -2.1019", "2.1019 2.1019 0.0000"], "supercell_matrix": [[1, 4, 5], [-1, -2, 3], [3, -2, -1]], "nearest_image_Å": 12.6, "means_over_directions_in_r²SCAN": {"optical_permittivity": 3.01, "static_permittivity": 9.8, "mean_longitudinal_optical_phonon_meV": 89}, "masses_of_one_band_and_valley_in_HSE06": {"electron": {"density_of_states": 0.36, "harmonic_mean": 0.36}, "hole": {"density_of_states": 2.3, "harmonic_mean": 0.86}}}, "notes_on_the_results": {"notes_with_values_in_HSE06_unless_they_name_another_method": ["In r²SCAN a carrier spread over the cell on relaxing, so there are no values."]}, "run_times": ["HSE06 relaxation and search for lower electronic states in our DFT code, 3 runs (160 atoms): 18 to 41 s each on one H100.", "HSE06 in our DFT code: both charges' relaxations, the points of both curves, and the searches for lower electronic states (160 atoms): 169 s on one H100.", "HSE06 relaxation of the perfect supercell, and band edges in the primitive cell, in our DFT code (160 atoms): 14 s on one H200.", "HSE06 electron–phonon couplings with the band edges in our DFT code (160 atoms): 91 s on one H100.", "DD-r²SCAN in our DFT code: both charges' relaxations, the points of both curves, and the searches for lower electronic states (160 atoms): 242 s on one H100.", "DD-r²SCAN relaxation of the perfect supercell, and band edges in the primitive cell, in our DFT code (160 atoms): 20 s on one H200.", "HISS in our DFT code: both charges' relaxations, the points of both curves, and the searches for lower electronic states (160 atoms): 286 s on one H100.", "HISS relaxation of the perfect supercell, and band edges in the primitive cell, in our DFT code (160 atoms): 35 s on one H200.", "r²SCAN in our DFT code: both charges' relaxations, the points of both curves, and the searches for lower electronic states (160 atoms): 972 s on 32 vCPUs (AMD EPYC 9845).", "r²SCAN relaxation of the perfect supercell, and band edges in the primitive cell, in our DFT code (160 atoms): 13 s on 32 vCPUs (AMD EPYC)."]}